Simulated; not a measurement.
{"formula": "Hf15SiO32", "space_group": "P1", "property": "electric field gradients and quadrupole couplings", "method": {"name": "r²SCAN", "program": "dft", "known_error": "In our tests on 74 crystals, 83 quadrupole couplings of various elements lay typically 10% from the measured ones, and within 25% four times in five, though small ones can be far off."}, "notes": ["The gradients are for atoms at rest. Vzz is the tensor's principal value of largest size. A coupling is the size of eQVzz/h, for the isotope's tabulated quadrupole moment Q (Stone, IAEA, INDC(NDS)-0833, 2021). A site's number counts its element's sites in the structure's order.", "Spin–orbit coupling is left out, which can move the gradients at and beside Hf. In our tests it moved some heavy elements' by next to nothing, and Bi's in Bi₂Se₃ by over half.", "The remaining notes are on the crystal's structure and ground state.", "The gap in r²SCAN is typically 20 to 30% too narrow, by our tests."], "caution": "Some of these results are doubtful; see the notes after them.", "values": {"sites": {"Hf1": {"Vzz_1e21_V_per_m2": 10.4, "asymmetry": 0.43, "isotope": "177Hf", "quadrupole_coupling_size_MHz": 845, "highest_NQR_line_MHz": 178}, "Hf2": {"Vzz_1e21_V_per_m2": 16.8, "asymmetry": 0.17, "isotope": "177Hf", "quadrupole_coupling_size_MHz": 1373, "highest_NQR_line_MHz": 293}, "Hf3": {"Vzz_1e21_V_per_m2": 12.3, "asymmetry": 0.62, "isotope": "177Hf", "quadrupole_coupling_size_MHz": 1005, "highest_NQR_line_MHz": 207}, "Hf4": {"Vzz_1e21_V_per_m2": 12.6, "asymmetry": 0.36, "isotope": "177Hf", "quadrupole_coupling_size_MHz": 1023, "highest_NQR_line_MHz": 216}, "Hf5": {"Vzz_1e21_V_per_m2": 25.0, "asymmetry": 0.9, "isotope": "177Hf", "quadrupole_coupling_size_MHz": 2036, "highest_NQR_line_MHz": 398}, "Hf6": {"Vzz_1e21_V_per_m2": 16.9, "asymmetry": 0.28, "isotope": "177Hf", "quadrupole_coupling_size_MHz": 1377, "highest_NQR_line_MHz": 293}, "Hf7": {"Vzz_1e21_V_per_m2": 16.3, "asymmetry": 0.51, "isotope": "177Hf", "quadrupole_coupling_size_MHz": 1330, "highest_NQR_line_MHz": 277}, "Hf8": {"Vzz_1e21_V_per_m2": -25.2, "asymmetry": 0.29, "isotope": "177Hf", "quadrupole_coupling_size_MHz": 2055, "highest_NQR_line_MHz": 437}, "Hf9": {"Vzz_1e21_V_per_m2": -10.4, "asymmetry": 0.92, "isotope": "177Hf", "quadrupole_coupling_size_MHz": 845, "highest_NQR_line_MHz": 165}, "Hf10": {"Vzz_1e21_V_per_m2": 20.7, "asymmetry": 0.63, "isotope": "177Hf", "quadrupole_coupling_size_MHz": 1686, "highest_NQR_line_MHz": 346}, "Hf11": {"Vzz_1e21_V_per_m2": 14.7, "asymmetry": 0.55, "isotope": "177Hf", "quadrupole_coupling_size_MHz": 1199, "highest_NQR_line_MHz": 249}, "Hf12": {"Vzz_1e21_V_per_m2": -9.82, "asymmetry": 0.45, "isotope": "177Hf", "quadrupole_coupling_size_MHz": 800, "highest_NQR_line_MHz": 168}, "Hf13": {"Vzz_1e21_V_per_m2": 31.0, "asymmetry": 0.22, "isotope": "177Hf", "quadrupole_coupling_size_MHz": 2527, "highest_NQR_line_MHz": 539}, "Hf14": {"Vzz_1e21_V_per_m2": 19.5, "asymmetry": 0.78, "isotope": "177Hf", "quadrupole_coupling_size_MHz": 1587, "highest_NQR_line_MHz": 318}, "Hf15": {"Vzz_1e21_V_per_m2": -18.0, "asymmetry": 0.65, "isotope": "177Hf", "quadrupole_coupling_size_MHz": 1470, "highest_NQR_line_MHz": 301}, "Si": {"Vzz_1e21_V_per_m2": 2.21, "asymmetry": 0.63}, "O1": {"Vzz_1e21_V_per_m2": 5.36, "asymmetry": 0.32, "Vzz_axis": "towards a neighbouring Si", "isotope": "17O", "quadrupole_coupling_size_MHz": 3.32, "highest_NQR_line_MHz": 0.975}, "O2": {"Vzz_1e21_V_per_m2": -2.04, "asymmetry": 0.69, "Vzz_axis": "at 79° to its shortest bond (to Hf)", "isotope": "17O", "quadrupole_coupling_size_MHz": 1.26, "highest_NQR_line_MHz": 0.351}, "O3": {"Vzz_1e21_V_per_m2": 1.96, "asymmetry": 0.32, "Vzz_axis": "at 17° to its shortest bond (to Hf)", "isotope": "17O", "quadrupole_coupling_size_MHz": 1.21, "highest_NQR_line_MHz": 0.357}, "O4": {"Vzz_1e21_V_per_m2": -1.39, "asymmetry": 0.79, "Vzz_axis": "at 79° to its shortest bond (to Hf)", "isotope": "17O", "quadrupole_coupling_size_MHz": 0.858, "highest_NQR_line_MHz": 0.235}, "O5": {"Vzz_1e21_V_per_m2": 7.36, "asymmetry": 0.48, "Vzz_axis": "towards a neighbouring Si", "isotope": "17O", "quadrupole_coupling_size_MHz": 4.55, "highest_NQR_line_MHz": 1.31}, "O6": {"Vzz_1e21_V_per_m2": 1.73, "asymmetry": 0.14, "Vzz_axis": "at 87° to its shortest bond (to Hf)", "isotope": "17O", "quadrupole_coupling_size_MHz": 1.07, "highest_NQR_line_MHz": 0.32}, "O7": {"Vzz_1e21_V_per_m2": 1.34, "asymmetry": 0.78, "Vzz_axis": "at 46° to its shortest bond (to Hf)", "isotope": "17O", "quadrupole_coupling_size_MHz": 0.829, "highest_NQR_line_MHz": 0.228}, "O8": {"Vzz_1e21_V_per_m2": 1.42, "asymmetry": 0.34, "Vzz_axis": "at 71° to its shortest bond (to Hf)", "isotope": "17O", "quadrupole_coupling_size_MHz": 0.878, "highest_NQR_line_MHz": 0.258}, "O9": {"Vzz_1e21_V_per_m2": -3.9, "asymmetry": 0.42, "Vzz_axis": "at 79° to its shortest bond (to Hf)", "isotope": "17O", "quadrupole_coupling_size_MHz": 2.42, "highest_NQR_line_MHz": 0.701}, "O10": {"Vzz_1e21_V_per_m2": 1.48, "asymmetry": 0.79, "Vzz_axis": "at 19° to its shortest bond (to Hf)", "isotope": "17O", "quadrupole_coupling_size_MHz": 0.916, "highest_NQR_line_MHz": 0.251}, "O11": {"Vzz_1e21_V_per_m2": 6.0, "asymmetry": 0.18, "Vzz_axis": "towards a neighbouring Si", "isotope": "17O", "quadrupole_coupling_size_MHz": 3.72, "highest_NQR_line_MHz": 1.11}, "O12": {"Vzz_1e21_V_per_m2": 7.44, "asymmetry": 0.12, "Vzz_axis": "towards a neighbouring Si", "isotope": "17O", "quadrupole_coupling_size_MHz": 4.61, "highest_NQR_line_MHz": 1.38}, "O13": {"Vzz_1e21_V_per_m2": 1.33, "asymmetry": 0.62, "Vzz_axis": "towards a neighbouring Hf", "isotope": "17O", "quadrupole_coupling_size_MHz": 0.826, "highest_NQR_line_MHz": 0.233}, "O14": {"Vzz_1e21_V_per_m2": 1.47, "asymmetry": 0.16, "Vzz_axis": "at 14° to its shortest bond (to Hf)", "isotope": "17O", "quadrupole_coupling_size_MHz": 0.911, "highest_NQR_line_MHz": 0.272}, "O15": {"Vzz_1e21_V_per_m2": 1.28, "asymmetry": 0.16, "Vzz_axis": "at 74° to its shortest bond (to Hf)", "isotope": "17O", "quadrupole_coupling_size_MHz": 0.793, "highest_NQR_line_MHz": 0.237}, "O16": {"Vzz_1e21_V_per_m2": 1.11, "asymmetry": 0.45, "Vzz_axis": "at 56° to its shortest bond (to Hf)", "isotope": "17O", "quadrupole_coupling_size_MHz": 0.685, "highest_NQR_line_MHz": 0.198}, "O17": {"Vzz_1e21_V_per_m2": -1.62, "asymmetry": 0.79, "Vzz_axis": "along a", "isotope": "17O", "quadrupole_coupling_size_MHz": 1.01, "highest_NQR_line_MHz": 0.275}, "O18": {"Vzz_1e21_V_per_m2": -1.72, "asymmetry": 0.81, "Vzz_axis": "at 85° to its shortest bond (to Hf)", "isotope": "17O", "quadrupole_coupling_size_MHz": 1.06, "highest_NQR_line_MHz": 0.291}, "O19": {"Vzz_1e21_V_per_m2": 0.87, "asymmetry": 0.67, "Vzz_axis": "at 20° to its shortest bond (to Hf)", "isotope": "17O", "quadrupole_coupling_size_MHz": 0.537, "highest_NQR_line_MHz": 0.15}, "O20": {"Vzz_1e21_V_per_m2": 1.28, "asymmetry": 0.85, "Vzz_axis": "at 20° to its shortest bond (to Hf)", "isotope": "17O", "quadrupole_coupling_size_MHz": 0.793, "highest_NQR_line_MHz": 0.215}, "O21": {"Vzz_1e21_V_per_m2": -0.96, "asymmetry": 0.77, "Vzz_axis": "at 69° to its shortest bond (to Hf)", "isotope": "17O", "quadrupole_coupling_size_MHz": 0.592, "highest_NQR_line_MHz": 0.163}, "O22": {"Vzz_1e21_V_per_m2": 1.6, "asymmetry": 0.39, "Vzz_axis": "at 58° to its shortest bond (to Hf)", "isotope": "17O", "quadrupole_coupling_size_MHz": 0.991, "highest_NQR_line_MHz": 0.289}, "O23": {"Vzz_1e21_V_per_m2": 0.77, "asymmetry": 0.86, "Vzz_axis": "at 57° to its shortest bond (to Hf)", "isotope": "17O", "quadrupole_coupling_size_MHz": 0.477, "highest_NQR_line_MHz": 0.129}, "O24": {"Vzz_1e21_V_per_m2": 1.91, "asymmetry": 0.78, "Vzz_axis": "at 85° to its shortest bond (to Hf)", "isotope": "17O", "quadrupole_coupling_size_MHz": 1.18, "highest_NQR_line_MHz": 0.324}, "O25": {"Vzz_1e21_V_per_m2": 1.5, "asymmetry": 0.87, "Vzz_axis": "at 65° to its shortest bond (to Hf)", "isotope": "17O", "quadrupole_coupling_size_MHz": 0.931, "highest_NQR_line_MHz": 0.252}, "O26": {"Vzz_1e21_V_per_m2": 1.42, "asymmetry": 0.64, "Vzz_axis": "towards a neighbouring Hf", "isotope": "17O", "quadrupole_coupling_size_MHz": 0.882, "highest_NQR_line_MHz": 0.248}, "O27": {"Vzz_1e21_V_per_m2": 1.24, "asymmetry": 0.68, "Vzz_axis": "at 19° to its shortest bond (to Hf)", "isotope": "17O", "quadrupole_coupling_size_MHz": 0.77, "highest_NQR_line_MHz": 0.215}, "O28": {"Vzz_1e21_V_per_m2": 1.04, "asymmetry": 0.49, "Vzz_axis": "at 16° to its shortest bond (to Hf)", "isotope": "17O", "quadrupole_coupling_size_MHz": 0.645, "highest_NQR_line_MHz": 0.185}, "O29": {"Vzz_1e21_V_per_m2": 1.25, "asymmetry": 0.95, "Vzz_axis": "at 78° to its shortest bond (to Hf)", "isotope": "17O", "quadrupole_coupling_size_MHz": 0.775, "highest_NQR_line_MHz": 0.207}, "O30": {"Vzz_1e21_V_per_m2": 3.54, "asymmetry": 0.8, "Vzz_axis": "towards a neighbouring Si", "isotope": "17O", "quadrupole_coupling_size_MHz": 2.19, "highest_NQR_line_MHz": 0.6}, "O31": {"Vzz_1e21_V_per_m2": 1.17, "asymmetry": 0.36, "Vzz_axis": "at 71° to its shortest bond (to Hf)", "isotope": "17O", "quadrupole_coupling_size_MHz": 0.721, "highest_NQR_line_MHz": 0.211}, "O32": {"Vzz_1e21_V_per_m2": -1.14, "asymmetry": 0.91, "Vzz_axis": "at 77° to its shortest bond (to Hf)", "isotope": "17O", "quadrupole_coupling_size_MHz": 0.703, "highest_NQR_line_MHz": 0.189}}}, "structure": {"cell": {"a": 7.356, "b": 7.421, "c": 10.188, "alpha": 84.07, "beta": 82.78, "gamma": 87.62}, "sites": [["Hf", "1a", 0, 0, 0], ["Hf", "1a", -0.0006, 0.0098, 0.5007], ["Hf", "1a", 0.1646, 0.2599, 0.2255], ["Hf", "1a", 0.2062, 0.7185, 0.2236], ["Hf", "1a", 0.2141, 0.7154, 0.7201], ["Hf", "1a", 0.4454, 0.0586, 0.5087], ["Hf", "1a", 0.4576, 0.0509, 0.9974], ["Hf", "1a", 0.4913, 0.5154, 0.4988], ["Hf", "1a", 0.5007, 0.5086, 0.0012], ["Hf", "1a", 0.6674, 0.7605, 0.7286], ["Hf", "1a", 0.6682, 0.7609, 0.2277], ["Hf", "1a", 0.7041, 0.2176, 0.229], ["Hf", "1a", 0.7268, 0.2248, 0.7305], ["Hf", "1a", 0.962, 0.5488, 0.5027], ["Hf", "1a", 0.962, 0.5395, 0.9955], ["Si", "1a", 0.1577, 0.2461, 0.7464], ["O", "1a", 0.0075, 0.2843, 0.609], ["O", "1a", 0.049, 0.8039, 0.3862], ["O", "1a", 0.0609, 0.7846, 0.8911], ["O", "1a", 0.1051, 0.4745, 0.3293], ["O", "1a", 0.1157, 0.4488, 0.814], ["O", "1a", 0.1955, 0.9807, 0.6357], ["O", "1a", 0.1987, 0.9925, 0.1304], ["O", "1a", 0.2229, 0.5163, 0.084], ["O", "1a", 0.2234, 0.5736, 0.5607], ["O", "1a", 0.2428, 0.1093, 0.3911], ["O", "1a", 0.2459, 0.1166, 0.8811], ["O", "1a", 0.3737, 0.2655, 0.6462], ["O", "1a", 0.4224, 0.6547, 0.3251], ["O", "1a", 0.4227, 0.6527, 0.8322], ["O", "1a", 0.4414, 0.2481, 0.1382], ["O", "1a", 0.4709, 0.7755, 0.0837], ["O", "1a", 0.4828, 0.7824, 0.5898], ["O", "1a", 0.5519, 0.2968, 0.3998], ["O", "1a", 0.5676, 0.2931, 0.8959], ["O", "1a", 0.6005, 0.975, 0.3344], ["O", "1a", 0.6185, 0.974, 0.8332], ["O", "1a", 0.6974, 0.4808, 0.6335], ["O", "1a", 0.7011, 0.4907, 0.1359], ["O", "1a", 0.7207, 0.0497, 0.5872], ["O", "1a", 0.7249, 0.0194, 0.0874], ["O", "1a", 0.7443, 0.613, 0.3932], ["O", "1a", 0.7503, 0.6016, 0.889], ["O", "1a", 0.9171, 0.167, 0.3364], ["O", "1a", 0.9313, 0.7555, 0.635], ["O", "1a", 0.9439, 0.152, 0.8278], ["O", "1a", 0.943, 0.7442, 0.133], ["O", "1a", 0.9701, 0.2688, 0.086]], "relaxed_in": "r²SCAN", "starting_structure": "a calculated one from the Open Quantum Materials Database"}, "ground_state": {"method": "r²SCAN", "program": "dft", "energy_above_hull_meV_per_atom": 52, "magnetic_order": "none"}, "notes_on_the_results": {"notes": ["By Löwdin's projections, O11's p orbital along the axis of Vzz holds 1.60 electrons, and the two across it 1.73 each on average; O12's p orbital along the axis of Vzz holds 1.58 electrons, and the two across it 1.75 each on average; O5's p orbital along the axis of Vzz holds 1.59 electrons, and the two across it 1.76 each on average. These counts move charge from anions to cations, so they compare only between sites with like neighbours, and to about 0.03 electron. In our tests an imbalance of under 0.2 electron followed the gradient poorly.", "Where the asymmetry is near 1, Vzz's sign and axis say little."]}, "run_times": {"this_property": ["r²SCAN single point with electric field gradients (48 atoms, 72 k-points): 74 s on 16 vCPUs (AMD EPYC).", "r²SCAN single point (48 atoms, 72 k-points): 1.9 min on 16 vCPUs (AMD EPYC).", "Together these used 50 vCPU-minutes."]}}